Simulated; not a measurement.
{"material": "amorphous La₀.₇Sr₀.₃O₁.₃₅ on 4H-SiC", "family": "amorphous insulators on GaN and silicon carbide", "design": {"channel": "4H-SiC", "host": "La", "guest": "Sr", "share": 0.3, "nitrogen": 0}, "what": "one cell of amorphous La₀.₇Sr₀.₃O₁.₃₅", "formula": "La28Sr12O54", "method": "Quenched from the melt with the learned potential PET-MAD, which also gave the vibrations, and relaxed with its cell in r²SCAN (our DFT code). The gap with vibrations is from one snapshot, so its difference from the gap at rest is noisy. A gap is at Γ. It passes over one filled level for every 20 anions, and up to as many empty ones that are spread over fewer than ten atoms. The optical permittivity is from r²SCAN in VASP.", "check_against_measurements": {"summary": "Barriers for holes were compared with 18 photoemission values from three groups, mostly of simple oxides on GaN. A change of insulator within one group's values was 0.63 eV off, against 1.03 eV for predicting no change, but among the metal oxides alone it was hardly better than predicting no change. Barriers for electrons failed the same check (1.6 eV off, no better than no change), and oxynitrides, the interface's own dipole and the other properties are unchecked.", "properties": {"barrier for holes": {"bar": "missed, with an error in a change of 0.63 eV, where 0.5 was allowed and predicting no change gives 1.03", "least_change_taken_as_resolved": "0.65 eV"}}, "failed": {"barrier for electrons": "an error in a change of 1.63 eV, against a bar of 0.50 and 1.60 for predicting no change"}}, "known_limit": "Against 12 measured cases on GaN and SiC, ten of this method's conduction edges were within about 0.8 eV, as often high as low. MgO's was about 3 eV too low, and that of an oxide of Al and Ti 1.5 eV too high. So a change in the barrier for electrons between insulators was no better than predicting none.", "caveats": ["By our own rule, a cell is partly crystallised if its cations' strongest Bragg peak is over half a perfect crystal's. Glassy ones have 0.15 to 0.4 of it, and some lie between.", "The hybrid's gaps of these glasses can miss those of real films by about 2 eV either way. Silica's is 9.9 eV against a measured 8.9 (Afanas'ev and Stesmans, 2000), and MgO's barriers on GaN are 2.3 eV for holes and 0.1 for electrons, against a measured 1.2 and 2.8 (Supardan and colleagues, 2019)."], "quench_ps": 14.1, "partly_crystallised": false, "density_g_cm3": 5.259, "optical_permittivity_zz": 3.745, "gap_ev": {"r2scan": 3.288, "hse06": 4.253, "dielectric_dependent_pbe0": 5.122, "dielectric_dependent_pbe0_with_vibrations": 4.754}, "cations": {"La": {"anions_around": 5.464, "median_bond_angstrom": 2.402}, "Sr": {"anions_around": 5.75, "median_bond_angstrom": 2.57}}, "largest_force_left_ev_angstrom": 0.034, "structure_from_learned_potential": {"lattice_angstrom": [[12.179, 0.0, 0.0], [0.0, 12.179, 0.0], [0.0, 0.0, 12.179]], "sites_fractional": [["La", 0.7772, 0.8121, 0.5277], ["O", 0.4946, 0.4282, 0.4136], ["La", 0.3812, 0.8075, 0.3274], ["La", 0.1274, 0.2775, 0.439], ["O", 0.8551, 0.4191, 0.0814], ["La", 0.2647, 0.598, 0.8323], ["La", 0.8919, 0.0594, 0.236], ["O", 0.6665, 0.1107, 0.8961], ["O", 0.6595, 0.7863, 0.0181], ["Sr", 0.7598, 0.6099, 0.9808], ["O", 0.4431, 0.3959, 0.6664], ["O", 0.9555, 0.4385, 0.584], ["O", 0.4604, 0.874, 0.8465], ["La", 0.3731, 0.5201, 0.5388], ["O", 0.9562, 0.7633, 0.5667], ["La", 0.5673, 0.7238, 0.7319], ["O", 0.7471, 0.4622, 0.3497], ["La", 0.042, 0.0624, 0.9232], ["O", 0.1106, 0.4436, 0.095], ["O", 0.065, 0.6646, 0.3384], ["O", 0.116, 0.6828, 0.9192], ["Sr", 0.7628, 0.9395, 0.9423], ["O", 0.7821, 0.6994, 0.3634], ["La", 0.2807, 0.7973, 0.612], ["La", 0.0624, 0.5729, 0.5223], ["Sr", 0.1923, 0.5299, 0.2614], ["O", 0.4294, 0.604, 0.9387], ["La", 0.2365, 0.0455, 0.1797], ["O", 0.8289, 0.2391, 0.2585], ["O", 0.3613, 0.9982, 0.3129], ["O", 0.2129, 0.1516, 0.8917], ["La", 0.6966, 0.3721, 0.1861], ["O", 0.5625, 0.8241, 0.285], ["O", 0.0147, 0.4119, 0.3338], ["La", 0.2974, 0.9795, 0.8705], ["O", 0.8916, 0.7094, 0.1166], ["O", 0.2209, 0.1742, 0.5744], ["O", 0.1922, 0.9382, 0.0155], ["Sr", 0.0799, 0.0386, 0.6136], ["La", 0.7393, 0.8004, 0.2049], ["O", 0.6619, 0.6548, 0.568], ["Sr", 0.3036, 0.2673, 0.7392], ["La", 0.9112, 0.2671, 0.6765], ["O", 0.2119, 0.4548, 0.4627], ["O", 0.4956, 0.1676, 0.4174], ["La", 0.9977, 0.3125, 0.1707], ["O", 0.8974, 0.6294, 0.8239], ["O", 0.4073, 0.299, 0.916], ["Sr", 0.85, 0.329, 0.4347], ["O", 0.959, 0.1085, 0.7674], ["O", 0.9809, 0.1878, 0.511], ["O", 0.7054, 0.8654, 0.7015], ["La", 0.0073, 0.7628, 0.7715], ["O", 0.8714, 0.3734, 0.8285], ["O", 0.174, 0.9127, 0.7475], ["O", 0.1506, 0.6525, 0.6737], ["O", 0.96, 0.8854, 0.9316], ["La", 0.7916, 0.2582, 0.9457], ["O", 0.1988, 0.4256, 0.8502], ["La", 0.0566, 0.7936, 0.0661], ["O", 0.6522, 0.5838, 0.8141], ["O", 0.4482, 0.9932, 0.0694], ["O", 0.3558, 0.7073, 0.1689], ["O", 0.937, 0.1594, 0.0474], ["La", 0.4092, 0.2845, 0.2865], ["Sr", 0.0106, 0.4933, 0.9222], ["O", 0.0555, 0.9361, 0.2152], ["La", 0.2502, 0.3241, 0.0137], ["Sr", 0.5256, 0.4406, 0.8457], ["O", 0.3403, 0.1957, 0.1275], ["La", 0.6279, 0.5905, 0.3868], ["O", 0.392, 0.6495, 0.6876], ["La", 0.0366, 0.8432, 0.3867], ["La", 0.3641, 0.0575, 0.5096], ["Sr", 0.9001, 0.5704, 0.2605], ["O", 0.3263, 0.684, 0.4521], ["La", 0.4785, 0.8181, 0.0277], ["O", 0.4387, 0.9022, 0.5876], ["O", 0.7452, 0.986, 0.1511], ["O", 0.3448, 0.4269, 0.1743], ["O", 0.1874, 0.9162, 0.4841], ["O", 0.4585, 0.1497, 0.6598], ["Sr", 0.7921, 0.523, 0.6911], ["O", 0.5603, 0.231, 0.1929], ["O", 0.7368, 0.3131, 0.6097], ["O", 0.6335, 0.3471, 0.9963], ["La", 0.5563, 0.2844, 0.5609], ["La", 0.5122, 0.1783, 0.0116], ["La", 0.4584, 0.5581, 0.114], ["O", 0.1395, 0.1961, 0.2638], ["Sr", 0.5599, 0.0353, 0.2589], ["O", 0.6368, 0.5705, 0.1761], ["O", 0.8595, 0.9278, 0.3765], ["Sr", 0.5712, 0.0079, 0.7329]]}, "structure_after_r2scan": {"lattice_angstrom": [[12.342, -0.116, -0.144], [-0.116, 12.273, -0.472], [-0.144, -0.472, 12.12]], "sites_fractional": [["La", 0.8094, 0.7959, 0.5394], ["O", 0.5097, 0.4219, 0.4399], ["La", 0.3792, 0.816, 0.3473], ["La", 0.108, 0.2807, 0.4432], ["O", 0.8537, 0.4184, 0.0783], ["La", 0.2795, 0.6068, 0.8341], ["La", 0.9038, 0.0568, 0.317], ["O", 0.6735, 0.1078, 0.8732], ["O", 0.6699, 0.8059, 0.9834], ["Sr", 0.7683, 0.6075, 0.982], ["O", 0.4308, 0.4086, 0.6723], ["O", 0.992, 0.3898, 0.5763], ["O", 0.4344, 0.89, 0.8094], ["La", 0.3807, 0.5265, 0.5361], ["O", 0.9285, 0.6743, 0.61], ["La", 0.592, 0.7099, 0.7353], ["O", 0.7516, 0.4688, 0.3419], ["La", 0.0398, 0.0615, 0.9015], ["O", 0.1116, 0.429, 0.0969], ["O", 0.0479, 0.64, 0.3706], ["O", 0.1329, 0.6838, 0.9223], ["Sr", 0.7763, 0.9392, 0.8826], ["O", 0.7576, 0.7217, 0.3632], ["La", 0.3047, 0.8233, 0.6508], ["La", 0.0639, 0.5553, 0.5311], ["Sr", 0.1866, 0.5332, 0.2631], ["O", 0.4319, 0.6368, 0.9628], ["La", 0.2058, 0.05, 0.1991], ["O", 0.8237, 0.2377, 0.2483], ["O", 0.353, 0.9985, 0.3072], ["O", 0.1988, 0.1711, 0.8915], ["La", 0.6966, 0.3732, 0.1749], ["O", 0.5138, 0.8065, 0.1933], ["O", 0.0077, 0.4084, 0.3349], ["La", 0.3014, 0.0154, 0.8973], ["O", 0.8887, 0.7175, 0.1288], ["O", 0.2027, 0.1705, 0.5637], ["O", 0.1775, 0.9627, 0.022], ["Sr", 0.0711, 0.0195, 0.5948], ["La", 0.7205, 0.8008, 0.1977], ["O", 0.6775, 0.6435, 0.5802], ["Sr", 0.2951, 0.2735, 0.7367], ["La", 0.9028, 0.2432, 0.6597], ["O", 0.2253, 0.4512, 0.4515], ["O", 0.4793, 0.1825, 0.4151], ["La", 0.9866, 0.2988, 0.1665], ["O", 0.9108, 0.6218, 0.8486], ["O", 0.4103, 0.2818, 0.9094], ["Sr", 0.8407, 0.3351, 0.4261], ["O", 0.9446, 0.0836, 0.7423], ["O", 0.9505, 0.1658, 0.4823], ["O", 0.7089, 0.863, 0.7021], ["La", 0.0209, 0.7457, 0.7786], ["O", 0.8946, 0.3697, 0.8125], ["O", 0.1805, 0.932, 0.7553], ["O", 0.1744, 0.6616, 0.6696], ["O", 0.9618, 0.8814, 0.9193], ["La", 0.8011, 0.2678, 0.9238], ["O", 0.2214, 0.4388, 0.8581], ["La", 0.0474, 0.8044, 0.0656], ["O", 0.6595, 0.5655, 0.8143], ["O", 0.4492, 0.0148, 0.0408], ["O", 0.2297, 0.7436, 0.2483], ["O", 0.9345, 0.1733, 0.0084], ["La", 0.4156, 0.3088, 0.2868], ["Sr", 0.0283, 0.4865, 0.9254], ["O", 0.0374, 0.9336, 0.2237], ["La", 0.2586, 0.3321, 0.0213], ["Sr", 0.5156, 0.4487, 0.8669], ["O", 0.2818, 0.2189, 0.1729], ["La", 0.6252, 0.586, 0.4004], ["O", 0.4109, 0.6637, 0.6825], ["La", 0.0836, 0.8194, 0.3651], ["La", 0.3542, 0.0681, 0.5015], ["Sr", 0.8928, 0.5741, 0.2607], ["O", 0.4351, 0.6356, 0.3696], ["La", 0.4923, 0.8342, 0.9968], ["O", 0.443, 0.9052, 0.5433], ["O", 0.7308, 0.975, 0.2619], ["O", 0.3608, 0.4473, 0.1679], ["O", 0.2152, 0.8917, 0.4913], ["O", 0.4509, 0.1513, 0.6568], ["Sr", 0.8108, 0.5185, 0.6958], ["O", 0.5517, 0.2372, 0.1791], ["O", 0.7375, 0.3128, 0.6026], ["O", 0.6395, 0.346, 0.9807], ["La", 0.551, 0.2915, 0.5716], ["La", 0.5352, 0.1809, 0.9858], ["La", 0.4561, 0.606, 0.1548], ["O", 0.0711, 0.1651, 0.2808], ["Sr", 0.5425, 0.0512, 0.25], ["O", 0.6329, 0.5713, 0.1691], ["O", 0.9432, 0.9132, 0.4626], ["Sr", 0.5616, 0.0, 0.7021]]}, "run_times": ["r²SCAN and HSE06 on the channel's crystal in our DFT code (8 atoms): 8 s on 16 vCPUs (Intel Xeon).", "melt, quench and vibrations of the glass with PET-MAD, 6 runs (94 atoms): 1,243 to 1,308 s each on 4 vCPUs (AMD EPYC).", "r²SCAN relaxation of the glass in our DFT code, 6 runs (94 atoms): 327 to 1,416 s each on 16 vCPUs (Intel Xeon).", "levels of the glass in our DFT code, once with HSE06 and twice with dielectric-dependent PBE0, 6 runs (94 atoms): 475 to 871 s each on 16 vCPUs (Intel Xeon).", "melt and quench of the insulator on the channel with PET-MAD, 10 runs (267 atoms): 1,314 to 2,033 s each on 16 vCPUs (AMD EPYC).", "r²SCAN relaxation of the stack in our DFT code, 10 runs (363 atoms): 246 to 812 s each on 16 vCPUs (Intel Xeon)."]}